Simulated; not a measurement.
{"series": "exchange with a surface group, as the face changes (reaction: NH₃(g) + Cl* → NH₂* + HCl(g); crystal: AlN; cover of the other sites: none; other atom's group: H; at a surface Al atom)", "what_changes": "the face", "about": "These values are gathered from the members' own records, and the series may have further members that aren't given here. A pair of members is compared in the methods that have both. The methods disagree on it if two put it in opposite orders, each by more than any stated margin, and it's otherwise too close to tell if one is within that margin. Signs are counted likewise. A percentage is null where the mean size is within the margin. Agreement between methods doesn't show that they're right.", "quantities": [{"quantity": "the largest rise on the whole way from the reactants to the products, any desorption included, in eV", "methods_and_checks": ["Plane-wave PAW DFT on slabs in VASP 6.6.1, with no zero-point terms. A learned potential proposed the structures, r²SCAN+rVV10 converged them, and any other method is a single point on those. This sort of step hasn't been checked against measurements. Where 17 of our saddles' energies from the gas were set against experiments, mostly for small molecules on silicon and metals, r²SCAN+rVV10 was off by 0.38 eV on average (70% of their mean size), and too low in 16. On the same structures the error was 0.30 eV (55%) in rev-vdW-DF2, 0.28 eV (51%) in RPBE. These checks, and any counts of repeated searches, are from calculations in our DFT code, another code. On our DFT code's structures for 81 cases, VASP's barriers and energies differed from that code's by a mean 0.016 eV in r²SCAN+rVV10 (1.4% of their mean size), by 0.009 eV or less in HSE06-D3(BJ) and RPBE (under 1%), and by 0.031 eV in rev-vdW-DF2 (3%). In the 38 quickest of 64 cases that were repeated whole, r²SCAN+rVV10's values differed by a median 0.013 eV (1%). But three of those searches ended with another path or site, and had values up to fourfold, or 1.5 eV, apart. RPBE has no dispersion term, so can put a state that dispersion binds, as it does a large adsorbed molecule, far too high. The methods' agreement is therefore also counted without it."], "members": [{"member": "(10-10)", "note": "Its own record lists a doubt. It counts from the gas bound at another site. Its largest rise ends at a product far above its lowest.", "r²SCAN+rVV10": 3.61, "HSE06-D3(BJ)": 3.66, "rev-vdW-DF2": 3.37, "RPBE": 2.89}, {"member": "(11-20)", "note": "No saddle was found. Its own record lists a doubt. It counts from the gas bound at another site.", "r²SCAN+rVV10": 3.19, "HSE06-D3(BJ)": 3.22, "rev-vdW-DF2": 2.92, "RPBE": 2.46}], "agreement": {"margin": 0.03, "all methods but RPBE": {"on_each_member's_sign": {"agree": 2, "disagree": 0}, "on_each_pair's_order": {"agree": 1, "disagree": 0}}, "all methods": {"on_each_member's_sign": {"agree": 2, "disagree": 0}, "on_each_pair's_order": {"agree": 1, "disagree": 0}}, "HSE06-D3(BJ) against r²SCAN+rVV10": {"on_each_member's_sign": {"agree": 2, "disagree": 0}, "on_each_pair's_order": {"agree": 1, "disagree": 0}, "mean_difference": 0.04, "mean_absolute_difference_as_percent_of_the_mean_size": 1.2, "mean_absolute_difference_in_changes_between_members_as_percent_of_their_mean_size": 4.8}, "rev-vdW-DF2 against r²SCAN+rVV10": {"on_each_member's_sign": {"agree": 2, "disagree": 0}, "on_each_pair's_order": {"agree": 1, "disagree": 0}, "mean_difference": -0.255, "mean_absolute_difference_as_percent_of_the_mean_size": 7.5, "mean_absolute_difference_in_changes_between_members_as_percent_of_their_mean_size": 7.1}, "RPBE against r²SCAN+rVV10": {"on_each_member's_sign": {"agree": 2, "disagree": 0}, "on_each_pair's_order": {"agree": 1, "disagree": 0}, "mean_difference": -0.725, "mean_absolute_difference_as_percent_of_the_mean_size": 21.3, "mean_absolute_difference_in_changes_between_members_as_percent_of_their_mean_size": 2.4}}}, {"quantity": "the adsorption energy, in eV", "methods_and_checks": ["Plane-wave PAW DFT on slabs in VASP 6.6.1, with no zero-point terms. A learned potential proposed the structures, r²SCAN+rVV10 converged them, and any other method is a single point on those. This sort of step hasn't been checked against measurements. Where 17 of our saddles' energies from the gas were set against experiments, mostly for small molecules on silicon and metals, r²SCAN+rVV10 was off by 0.38 eV on average (70% of their mean size), and too low in 16. On the same structures the error was 0.30 eV (55%) in rev-vdW-DF2, 0.28 eV (51%) in RPBE. These checks, and any counts of repeated searches, are from calculations in our DFT code, another code. On our DFT code's structures for 81 cases, VASP's barriers and energies differed from that code's by a mean 0.016 eV in r²SCAN+rVV10 (1.4% of their mean size), by 0.009 eV or less in HSE06-D3(BJ) and RPBE (under 1%), and by 0.031 eV in rev-vdW-DF2 (3%). In the 38 quickest of 64 cases that were repeated whole, r²SCAN+rVV10's values differed by a median 0.013 eV (1%). But three of those searches ended with another path or site, and had values up to fourfold, or 1.5 eV, apart. RPBE has no dispersion term, so can put a state that dispersion binds, as it does a large adsorbed molecule, far too high. The methods' agreement is therefore also counted without it."], "members": [{"member": "(10-10)", "note": "Its own record lists a doubt. Its largest rise ends at a product far above its lowest.", "r²SCAN+rVV10": -2.2, "HSE06-D3(BJ)": -2.2, "rev-vdW-DF2": -2.07, "RPBE": -1.54}, {"member": "(11-20)", "note": "Its own record lists a doubt.", "r²SCAN+rVV10": -2.23, "HSE06-D3(BJ)": -2.2, "rev-vdW-DF2": -2.07, "RPBE": -1.5}], "agreement": {"margin": 0.03, "all methods but RPBE": {"on_each_member's_sign": {"agree": 2, "disagree": 0}, "on_each_pair's_order": {"agree": 0, "disagree": 0, "too_close_to_tell": 1}}, "all methods": {"on_each_member's_sign": {"agree": 2, "disagree": 0}, "on_each_pair's_order": {"agree": 0, "disagree": 0, "too_close_to_tell": 1}}, "HSE06-D3(BJ) against r²SCAN+rVV10": {"on_each_member's_sign": {"agree": 2, "disagree": 0}, "on_each_pair's_order": {"agree": 0, "disagree": 0, "too_close_to_tell": 1}, "mean_difference": 0.015, "mean_absolute_difference_as_percent_of_the_mean_size": 0.7, "mean_absolute_difference_in_changes_between_members_as_percent_of_their_mean_size": null}, "rev-vdW-DF2 against r²SCAN+rVV10": {"on_each_member's_sign": {"agree": 2, "disagree": 0}, "on_each_pair's_order": {"agree": 0, "disagree": 0, "too_close_to_tell": 1}, "mean_difference": 0.145, "mean_absolute_difference_as_percent_of_the_mean_size": 6.5, "mean_absolute_difference_in_changes_between_members_as_percent_of_their_mean_size": null}, "RPBE against r²SCAN+rVV10": {"on_each_member's_sign": {"agree": 2, "disagree": 0}, "on_each_pair's_order": {"agree": 0, "disagree": 0, "too_close_to_tell": 1}, "mean_difference": 0.695, "mean_absolute_difference_as_percent_of_the_mean_size": 31.4, "mean_absolute_difference_in_changes_between_members_as_percent_of_their_mean_size": null}}}, {"quantity": "the reaction energy, in eV", "methods_and_checks": ["Plane-wave PAW DFT on slabs in VASP 6.6.1, with no zero-point terms. A learned potential proposed the structures, r²SCAN+rVV10 converged them, and any other method is a single point on those. This sort of step hasn't been checked against measurements. Where 17 of our saddles' energies from the gas were set against experiments, mostly for small molecules on silicon and metals, r²SCAN+rVV10 was off by 0.38 eV on average (70% of their mean size), and too low in 16. On the same structures the error was 0.30 eV (55%) in rev-vdW-DF2, 0.28 eV (51%) in RPBE. These checks, and any counts of repeated searches, are from calculations in our DFT code, another code. On our DFT code's structures for 81 cases, VASP's barriers and energies differed from that code's by a mean 0.016 eV in r²SCAN+rVV10 (1.4% of their mean size), by 0.009 eV or less in HSE06-D3(BJ) and RPBE (under 1%), and by 0.031 eV in rev-vdW-DF2 (3%). In the 38 quickest of 64 cases that were repeated whole, r²SCAN+rVV10's values differed by a median 0.013 eV (1%). But three of those searches ended with another path or site, and had values up to fourfold, or 1.5 eV, apart. RPBE has no dispersion term, so can put a state that dispersion binds, as it does a large adsorbed molecule, far too high. The methods' agreement is therefore also counted without it."], "members": [{"member": "(10-10)", "note": "Its own record lists a doubt. Its largest rise ends at a product far above its lowest.", "r²SCAN+rVV10": 0.74, "HSE06-D3(BJ)": 0.83, "rev-vdW-DF2": 0.63, "RPBE": 0.71}, {"member": "(11-20)", "note": "Its own record lists a doubt.", "r²SCAN+rVV10": 0.95, "HSE06-D3(BJ)": 1.01, "rev-vdW-DF2": 0.85, "RPBE": 0.96}], "agreement": {"margin": 0.03, "all methods but RPBE": {"on_each_member's_sign": {"agree": 2, "disagree": 0}, "on_each_pair's_order": {"agree": 1, "disagree": 0}}, "all methods": {"on_each_member's_sign": {"agree": 2, "disagree": 0}, "on_each_pair's_order": {"agree": 1, "disagree": 0}}, "HSE06-D3(BJ) against r²SCAN+rVV10": {"on_each_member's_sign": {"agree": 2, "disagree": 0}, "on_each_pair's_order": {"agree": 1, "disagree": 0}, "mean_difference": 0.075, "mean_absolute_difference_as_percent_of_the_mean_size": 8.9, "mean_absolute_difference_in_changes_between_members_as_percent_of_their_mean_size": 14.3}, "rev-vdW-DF2 against r²SCAN+rVV10": {"on_each_member's_sign": {"agree": 2, "disagree": 0}, "on_each_pair's_order": {"agree": 1, "disagree": 0}, "mean_difference": -0.105, "mean_absolute_difference_as_percent_of_the_mean_size": 12.4, "mean_absolute_difference_in_changes_between_members_as_percent_of_their_mean_size": 4.8}, "RPBE against r²SCAN+rVV10": {"on_each_member's_sign": {"agree": 2, "disagree": 0}, "on_each_pair's_order": {"agree": 1, "disagree": 0}, "mean_difference": -0.01, "mean_absolute_difference_as_percent_of_the_mean_size": 2.4, "mean_absolute_difference_in_changes_between_members_as_percent_of_their_mean_size": 19.0}}}]}